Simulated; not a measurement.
{"formula": "NiIrF6", "space_group": "P-31c", "property": "band gap and magnetic moments under pressure", "method": {"name": "r²SCAN+U (U = 2.4 eV on Ni), from cells of slightly less and more volume with the shape and atoms relaxed, at 0 K", "program": "The DFT code (and the DFT code for the ground state's spin–orbit coupling)", "known_error": "In our tests of r²SCAN on nine mostly stiff crystals without moments, the gap's dE/d ln V was on average 1.0 eV from the measured one and its dE/dP 7 meV per GPa, though a soft crystal's error per GPa can be many times that, and those tests say nothing of a magnet's slopes."}, "notes": ["The slopes leave out spin–orbit coupling, which can change them.", "The remaining notes are on the crystal's structure and ground state.", "The magnetic orders were compared without spin–orbit coupling, which is strong on Ir, and can change which is lowest.", "r²SCAN+U can choose the wrong magnetic order, or give one to a crystal that really has none."], "caution": "Some of these results are doubtful; see the notes after them.", "structure": {"cell": {"a": 4.877, "c": 9.209}, "sites": [["Ni", "2c", "1/3", "2/3", 0.25], ["Ir", "2b", 0, 0, 0], ["F", "12i", 0.0053, 0.3258, 0.124]], "relaxed_in": "r²SCAN+U (U = 2.4 eV on Ni)", "starting_structure": "a calculated one from the Alexandria database"}, "values": {"gap_slope_with_pressure_meV_per_GPa": -3.3, "gap_slope_with_log_volume_eV": 0.2, "least_direct_gap_slope_with_log_volume_eV": 0.16, "log_moment_slope_with_log_volume": -0.01, "hydrostatic_bulk_modulus_GPa": 60.7}, "ground_state": {"method": "r²SCAN+U", "program": "The DFT code, and the DFT code for spin–orbit coupling, in r²SCAN's locally collinear form", "energy_above_hull_meV_per_atom": 9, "band_gap_eV": 0.47, "band_gap_with_spin_orbit_eV": 0.52, "magnetic_order": "ferromagnetic"}, "notes_on_the_results": {"notes": ["With 2% less and more volume (steps of 0.02 in ln V), and the shape and atoms relaxed, in the same magnetic order, the pressure changes by +1.30 and −1.13 GPa, which is a bulk modulus of 60.7 GPa. Each 1% of volume changes a by 0.43% and c by 0.15%.", "The r²SCAN+U gap changes by −4 meV when squeezed and by +4 meV when stretched, so dE/d ln V is 0.20 eV and dE/dP is −3.3 meV per GPa.", "The least direct gap changes by −4 meV when squeezed and by +3 meV when stretched, so its dE/d ln V is 0.16 eV and its dE/dP is −2.6 meV per GPa.", "The integral of the spin density's size, which is 0.39 μB per atom, changes by +0.01% when squeezed and by −0.02% when stretched, so d ln m/d ln V is −0.01. The net moment doesn't change.", "A slope of under 1 eV in the volume is within the method's error, so even its sign is unsure.", "The remaining notes are on the crystal's structure and ground state.", "The crystal lies 9 meV per atom above another structure of this formula, one built by analogy with a form of NiRhF₆, in space group R-3.", "The crystal has moments on Ir, which has no U, and in our tests on such compounds the gap in r²SCAN+U was typically a third of HSE06's.", "That build's U acts on slightly different orbitals, and its runs started from the ground state's moments, but not from its filling of the orbitals. The two runs' gaps are 0.54 eV with the coupling and 0.49 eV without it, and the gap that is given adds that change to the ground state's own.", "With spin–orbit coupling, Ir's spin density can point many ways within each atom, and r²SCAN has no unique form for that. The run with it takes the locally collinear form, which follows the spin's direction at each point. The gap and Ir's spin can depend strongly on that choice, and on the code. The projected form, which is the DFT code's default and takes only the spin along one axis, tends to give narrower gaps, and the multicollinear form wider ones. None is known to be the most accurate."]}, "run_times": {"this_property": ["r²SCAN+U relaxation in a fixed cell, 5 runs (16 atoms, 256 k-points, spin-polarised): from 18 s (1 step) to 32 s (4 steps) on 16 vCPUs (Intel Xeon), summing to 1.9 min.", "r²SCAN+U single point with band energies, 3 runs (16 atoms, 256 k-points, bands at 26 k-points, spin-polarised): 18 to 21 s each on 16 vCPUs (Intel Xeon), summing to 59 s.", "Together these used 47 vCPU-minutes."]}}